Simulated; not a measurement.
{"formula": "La2Zn6Si3", "space_group": "P-62m", "property": "electric field gradients and quadrupole couplings", "method": {"name": "r²SCAN", "program": "dft", "known_error": "In our tests on 74 crystals, 83 quadrupole couplings of various elements lay typically 10% from the measured ones, and within 25% four times in five, though small ones can be far off."}, "notes": ["The gradients are for atoms at rest. Vzz is the tensor's principal value of largest size. A coupling is the size of eQVzz/h, for the isotope's tabulated quadrupole moment Q (Stone, IAEA, INDC(NDS)-0833, 2021). A site's number counts its element's sites in the structure's order."], "caution": "Some of these results are doubtful; see the notes after them.", "values": {"sites": {"La": {"Vzz_1e21_V_per_m2": -3.41, "asymmetry": 0.0, "Vzz_axis": "along c", "isotope": "139La", "quadrupole_coupling_size_MHz": 17.0, "highest_NQR_line_MHz": 3.63}, "Zn1": {"Vzz_1e21_V_per_m2": -3.52, "asymmetry": 0.29, "isotope": "67Zn", "quadrupole_coupling_size_MHz": 10.4, "highest_NQR_line_MHz": 3.06}, "Zn2": {"Vzz_1e21_V_per_m2": -3.29, "asymmetry": 0.59, "isotope": "67Zn", "quadrupole_coupling_size_MHz": 9.71, "highest_NQR_line_MHz": 2.75}, "Si": {"Vzz_1e21_V_per_m2": 1.43, "asymmetry": 0.2}}}, "structure": {"cell": {"a": 7.572, "c": 4.111}, "sites": [["La", "2c", "1/3", "2/3", 0], ["Zn", "3f", 0.1895, 0, 0], ["Zn", "3g", 0.703, 0, 0.5], ["Si", "3g", 0.3701, 0, 0.5]], "relaxed_in": "r²SCAN", "starting_structure": "a calculated one from the Open Quantum Materials Database"}, "ground_state": {"method": "r²SCAN", "program": "dft", "energy_above_hull_meV_per_atom": 0, "magnetic_order": "none"}, "notes_on_the_results": {"notes": ["At Zn1, Zn2 and Si, a coarser mesh of k-points may change the gradient by up to a quarter, or by 0.04 × 10²¹ V/m² where it is small."]}, "run_times": {"this_property": ["r²SCAN single point with electric field gradients (11 atoms, 1,296 k-points): 16 s on 16 vCPUs (AMD EPYC).", "r²SCAN single point with electric field gradients (11 atoms, 588 k-points): 28 s on 4 vCPUs (AMD EPYC).", "Together these used 6.1 vCPU-minutes."]}}